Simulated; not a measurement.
{"film": "amorphous In–Ga–Zn oxide (In:Ga:Zn = 1:1:2)", "defect": "one added H", "method": "Plane-wave PAW DFT in VASP 6.6.1, with the potentials In_d, Ga_d_GW, Zn, O and H, at 450 eV, in a periodic amorphous cell of about 72 metal atoms, made self-consistent at the one k-point (¼, ¼, ¼). Each run begins with a rough one in PBEsol, which in a charged cell gives a BRMIX warning, as it starts from neutral atoms. Every run is a single point at a structure that r²SCAN relaxed in our DFT code, in a cell that a learned potential had quenched. A defect's structure is a minimum from a search about one site. It needn't be the lowest there, nor its charge the stable one. The cell has one defect for about 100 O, and a uniform background cancels any charge. Its O are matched to the perfect film's by the least movement, which also names any vacant site, and a distance from the defect is from the nearest of that site and its H. r²SCAN and LAK are meta-GGAs, and HSE06 is a screened hybrid. A shift is a core electron's binding energy, as XPS sees it, less its element's mean in the perfect cell. An initial-state shift has no hole, and is that of the depth of r²SCAN's 1s level, for the metals too. A shift with the hole comes from the cost in total energy of taking an electron from one atom's O 1s, In 3d, Ga 2p or Zn 2p shell and out of the cell, while the valence electrons relax, without spin, and the atoms and the other core electrons are held. That cost less the 1s level's depth is set against its mean over eight O, or two atoms of that metal, drawn at random from the perfect cell, and the difference is added to the initial-state shift. A defect's cell is aligned with the perfect one on the levels of the half of the atoms that lie furthest from the defect. The atoms described are any hydroxyl's O, the nearest metal to any H on metal and, where electrons are trapped, the nearby metal or pair of metals whose spheres gain most s electrons in r²SCAN. Beside an H, those must also match the metals that hold the electrons in our DFT code. If that leaves no O or no metal, the most changed one is added, which is that within 4 Å whose 1s level the defect moves most, up or down. In, Ga and Zn count as bonded to O within 2.65, 2.35 and 2.5 Å, and to H within 2.45, 2.2 and 2.25, and H to O within 1.3.", "film's_making": "The film is modelled by 8 cubic, periodic and stoichiometric cells of 162 atoms, with no surface and no hydrogen of their own. A learned potential cooled each from a melt, at 30 K/ps from 1,900 to 700 K, at no pressure. Most compositions were cooled more slowly, but those like this one then tend to crystallise. r²SCAN relaxed the cells to zero pressure, though a cube keeps a shear stress of about 1 GPa, and aged them: it put a vacancy (neutral, and +2) or a proton at each O, or a hydride beside each metal atom, relaxed, undid that and relaxed again, and kept any form that was over 0.04 eV lower with no O–O or metal–metal bond. A wider search can still find lower ones. A sputtered or ALD film isn't made so, and its structure may differ.", "known_errors": "An initial-state shift can have the wrong sign beside a defect: in our first 450 or so defects, r²SCAN's hole added 0.4 to 1.0 eV at a hydroxyl, and took 0.3 to 1.0 eV from a metal with trapped electrons, 0.2 ± 0.1 from a hydride's metal and 0.1 ± 0.2 from an O beside a vacancy. Beside a charged defect that was alone, with no free carriers, the shifts would be roughly 0.2 eV higher for each positive charge and lower for each negative one, which can be 100% of them, and that isn't added. The few drawn atoms leave the zero of the shifts with a hole unsure by about 0.04 eV, or 8% of a shift of 0.5 eV. In five defects' cells, a cutoff of 600 eV or four k-points moved r²SCAN's shifts by at most 0.01 eV, or 2% of their mean size. Between gases, such shifts were within about 5% of those of PySCF with all electrons, though each metal had only two or three gases. No larger cell was tried, and no second code has repeated a film.", "lab_check": "Against hydroxyls' measured O 1s shifts in eight crystalline hydroxides and oxyhydroxides, r²SCAN's were 14% (0.16 eV) off on average, mostly too small, which passes our bar of 25%. LAK's and HSE06's were 12% off. In amorphous InGaZnO₄, ZnGa₂O₄ and ZnAl₂O₄, seven separations of O 1s from a metal's line, less the same in that metal's own oxide, were 92% (0.23 eV) off in r²SCAN, which misses that bar, though the sources themselves scatter by 0.1 to 0.3 eV. The shifts of metal–metal bonds in GaSe and InSe had the right sign and were 33% too small, but are too few for a test. No shift at a vacancy or a hydride was checked.", "series": "XPS shifts: added H atoms in amorphous In–Ga–Zn oxide (In:Ga:Zn = 1:1:2)", "cell": {"name": "cell 1, site 73", "atoms_with_no_defect": "In18 Ga18 Zn36 O90", "side_Å": 12.81, "film's_density_g/cm³": 5.67}, "charge": "+1", "hydrogen_is": "a hydroxyl", "atoms_within_4_Å_of_the_defect_or_described_below,_by_their_numbers_in_this_cell,_xyz_in_Å": "H 162: 0.00 0.00 0.00; O 160: 0.59 -0.78 -0.16; O 101: -1.26 1.19 0.16; Zn 65: -0.12 -2.15 -1.38; In 7: 2.55 -0.30 0.51; In 16: -2.43 0.26 -1.31; Zn 40: -2.18 0.37 1.74; O 128: 1.96 1.26 1.81; Ga 22: -0.61 2.92 0.30; O 109: -0.67 0.12 3.05; O 82: -2.96 -0.90 0.50; Zn 45: 0.28 -1.56 2.76; O 73: -2.10 -1.73 -1.94; O 153: 2.08 -1.76 2.11; Ga 30: 0.64 1.50 3.06; O 151: 0.93 -1.85 -2.90; O 152: -0.33 2.84 2.26; Zn 56: -2.52 -2.73 -0.14; O 127: 1.16 3.55 0.10; O 156: 3.41 1.52 -0.38; Zn 47: 2.10 -0.33 -3.14; Ga 19: 2.59 2.69 0.79; O 83: 1.23 1.39 -3.40; O 143: -0.90 -3.74 -0.49; O 159: -0.88 3.41 -1.65; Zn 59: -0.54 2.25 -3.20; O 141: 3.53 -0.57 -1.75", "atoms": [{"line": "O 1s of atom 160", "is": "a hydroxyl's O", "neighbours_(and_how_many_O_each_metal_has)": "Zn at 1.97 Å (4 O), In at 2.13 Å (6 O); H at 0.986 Å", "from_the_defect_Å": 0.99, "in_the_perfect_film": "Zn at 1.94 Å (4 O), Zn at 1.97 Å (4 O), In at 2.17 Å (6 O)", "moved_from_there_Å": 1.03, "initial-state_shift_in_r²SCAN_eV": 0.41, "of_which_the_change_from_the_perfect_film_eV": 0.62, "shift_with_the_hole_eV": {"r²SCAN": 1.01, "LAK": 1.17, "HSE06": 1.04}}, {"line": "Zn 2p of atom 40", "is": "the most changed metal within 4 Å", "neighbours": "O at 1.93, 1.98, 2.00 and 2.02 Å; nearest metal In at 2.99 Å", "from_the_defect_Å": 2.81, "in_the_perfect_film": "O at 1.92, 1.94, 1.96 and 2.04 Å; nearest metal In at 2.95 Å", "moved_from_there_Å": 0.19, "initial-state_shift_in_r²SCAN_eV": 0.14, "of_which_the_change_from_the_perfect_film_eV": 0.39, "shift_with_the_hole_eV": {"r²SCAN": 0.12, "LAK": 0.13, "HSE06": 0.14}}], "other_atoms_within_4_Å": {"columns": "the atom (and its neighbours), its distance from the defect in Å, its initial-state shift in r²SCAN, and the change in that from the perfect film, in eV", "rows": ["O 101 (InGaZn) 1.75 0.20 0.51", "Zn 65 (4 O) 2.56 0.16 0.15", "In 7 (6 O) 2.61 0.29 -0.03", "In 16 (5 O) 2.77 0.17 0.03", "O 128 (InGa2) 2.95 -0.02 -0.20", "Ga 22 (5 O) 3.00 -0.04 0.17", "O 109 (InGaZn2) 3.12 0.56 -0.12", "O 82 (InZn3) 3.13 -0.02 0.15", "Zn 45 (4 O) 3.18 0.01 -0.09", "O 73 (In2Zn2) 3.34 0.38 0.20", "O 153 (In3Zn, was In2Zn) 3.44 -0.14 0.15", "Ga 30 (4 O) 3.47 -0.11 -0.17", "O 151 (GaZn2) 3.56 -0.33 -0.05", "O 152 (InGa2) 3.64 -0.13 -0.04", "Zn 56 (4 O) 3.72 0.37 0.12", "O 127 (Ga2Zn) 3.73 -0.11 0.12", "O 156 (InGa2, was InGa2Zn) 3.76 -0.18 -0.32", "Zn 47 (4 O) 3.79 -0.46 -0.34", "Ga 19 (4 O) 3.82 -0.14 -0.18", "O 83 (GaZn2) 3.87 -0.24 -0.07", "O 143 (InZn3) 3.88 0.61 0.16", "O 159 (GaZn3) 3.89 -0.06 0.02", "Zn 59 (4 O) 3.95 -0.24 -0.28", "O 141 (InGa2Zn) 3.98 0.22 -0.37"]}, "initial-state_shifts_in_r²SCAN_of_the_cell's_89_O_other_than_a_hydroxyl's": {"mean_change_from_the_perfect_film_of_the_14_within_4_Å_eV": 0.01, "greatest_eV": {"here": 0.72, "at_the_same_sites_in_the_perfect_film": 0.79}, "number_over_+0.8_eV": {"here": 0, "at_the_same_sites_in_the_perfect_film": 0}}, "rough_addition_to_the_shifts_beside_the_defect_if_it_were_alone,_with_no_background_or_free_carriers,_as_a_point_charge_in_the_film's_calculated_static_permittivity_eV": 0.23, "mean_seconds_for_one_hole_on_16_vCPUs,_with_the_last_two_starting_from_r²SCAN's_orbitals": {"the start in PBEsol": 244, "r²SCAN": 418, "LAK": 487, "HSE06": 2300}, "run_times": ["r²SCAN ground state, with core levels and field gradients, in VASP, 2 runs (162 to 163 atoms): 481 to 581 s each on 16 vCPUs (AMD EPYC, Intel Xeon).", "single points with a core hole in r²SCAN, then LAK, then HSE06, in VASP, 2 runs (163 atoms): 3,433 to 3,468 s each on 16 vCPUs (AMD EPYC).", "LAK ground state, with core levels and field gradients, in VASP (163 atoms): 726 s on 16 vCPUs (AMD EPYC).", "HSE06 ground state, with core levels and field gradients, in VASP (163 atoms): 2,761 s on 16 vCPUs (Intel Xeon)."]}